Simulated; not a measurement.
{"formula": "Sc3Ni4Zn", "space_group": "R-3m", "property": "electric field gradients and quadrupole couplings", "method": {"name": "r²SCAN", "program": "our DFT code", "known_error": "In our tests on 74 crystals, 83 quadrupole couplings of various elements lay typically 10% from the measured ones, and within 25% four times in five, though small ones can be far off."}, "notes": ["The gradients are for atoms at rest. Vzz is the tensor's principal value of largest size. A coupling is the size of eQVzz/h, for the isotope's tabulated quadrupole moment Q (Stone, IAEA, INDC(NDS)-0833, 2021). A site's number counts its element's sites in the structure's order."], "caution": "Some of these results are doubtful; see the notes after them.", "structure": {"cell": {"a": 4.345, "c": 21.277}, "sites": [["Sc", "3a", 0, 0, 0], ["Sc", "6c", 0, 0, 0.2437], ["Ni", "6c", 0, 0, 0.1235], ["Ni", "6c", 0, 0, 0.3763], ["Zn", "3b", 0, 0, 0.5]], "relaxed_in": "r²SCAN", "starting_structure": "a calculated one from the Alexandria database"}, "values": {"sites": {"Sc1": {"Vzz_1e21_V_per_m2": 0.08, "asymmetry": 0.0, "Vzz_axis": "along c (towards a neighbouring Ni)", "isotope": "45Sc", "quadrupole_coupling_size_MHz": 0.436, "highest_NQR_line_MHz": 0.093}, "Sc2": {"Vzz_1e21_V_per_m2": 0.72, "asymmetry": 0.0, "Vzz_axis": "along c (towards a neighbouring Ni)", "isotope": "45Sc", "quadrupole_coupling_size_MHz": 3.8, "highest_NQR_line_MHz": 0.815}, "Ni1": {"Vzz_1e21_V_per_m2": 3.86, "asymmetry": 0.0, "isotope": "61Ni", "quadrupole_coupling_size_MHz": 15.1, "highest_NQR_line_MHz": 7.56}, "Ni2": {"Vzz_1e21_V_per_m2": -1.73, "asymmetry": 0.0, "isotope": "61Ni", "quadrupole_coupling_size_MHz": 6.79, "highest_NQR_line_MHz": 3.39}, "Zn": {"Vzz_1e21_V_per_m2": 0.17, "asymmetry": 0.0, "isotope": "67Zn", "quadrupole_coupling_size_MHz": 0.511, "highest_NQR_line_MHz": 0.153}}}, "ground_state": {"method": "r²SCAN", "program": "our DFT code", "energy_above_hull_meV_per_atom": 82, "magnetic_order": "none"}, "notes_on_the_results": {"notes": ["The gradient at Ni1 and Ni2 is less sure than the known error says. In our repeats of gradients over 0.3 × 10²¹ V/m² that passed our other checks, our DFT code's and VASP's sizes differed by over a quarter at 17 of 48 sites of Ni and 12 of 44 of Ir, against 4% of all others.", "At Ni1, Ni2 and Zn, a coarser mesh of k-points may change the gradient by up to a quarter, or by 0.04 × 10²¹ V/m² where it is small."]}, "run_times": {"this_property": ["Our DFT code, r²SCAN single point with electric field gradients (8 atoms, 4,000 k-points): 23 s on 16 vCPUs (AMD EPYC).", "Our DFT code, r²SCAN single point with electric field gradients (8 atoms, 1,728 k-points): 33 s on 4 vCPUs (Intel Xeon).", "Together these used 8.3 vCPU-minutes."]}}